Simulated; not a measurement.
{"formula": "K4NaCu3F12", "space_group": "Im-3m", "property": "effective masses", "method": {"name": "r²SCAN without spin–orbit coupling or phonons, as the bare bands' conductivity masses, averaged over each edge's carriers at 300 K", "program": "The DFT code and BoltzTraP2 26.3.1", "known_error": "We have no test on magnets, whose masses depend strongly on the functional."}, "notes": ["The distance to the next band is the least at one k-point, among the states within 0.1 eV of the edge.", "The masses are averaged over magnetic domains.", "The moments are held in their order, which a real crystal may have lost at 300 K. Another order, even of nearly the same energy, can halve or double a heavy mass.", "The calculated cell is nearly 8 copies of a smaller one. That folds the bands, so the next band can be the same one, brought from another wavevector.", "The remaining notes are on the crystal's structure and ground state.", "r²SCAN can choose the wrong magnetic order, or give one to a crystal that really has none."], "caution": "Some of these results are doubtful; see the notes after them.", "structure": {"cell": {"a": 8.104}, "sites": [["K", "8c", 0.25, 0.25, 0.25], ["Na", "2a", 0, 0, 0], ["Cu", "6b", 0, 0.5, 0.5], ["F", "12d", 0.25, 0, 0.5], ["F", "12e", 0.2707, 0, 0]], "relaxed_in": "r²SCAN", "starting_structure": "a calculated one from the Alexandria database"}, "values": {"electron_mass_mₑ": 0.47, "electron_density_of_states_mass_mₑ": 1.2, "effective_density_of_conduction_states_at_300_K_per_cm3": 3.4e+19, "distance_to_the_next_conduction_band_of_its_spin_eV": 0.63, "hole_mass_mₑ": 0.84, "hole_density_of_states_mass_mₑ": 4.0, "effective_density_of_valence_states_at_300_K_per_cm3": 2e+20, "distance_to_the_next_valence_band_of_its_spin_eV": 0.0}, "ground_state": {"method": "r²SCAN", "program": "dft", "energy_above_hull_meV_per_atom": 0, "magnetic_order": "antiferromagnetic"}, "notes_on_the_results": {"notes": ["The gap of these bands, 0.21 eV, is well under HSE06's, 1.15, but HSE06 can overstate the gaps of such compounds, so either may be the nearer.", "The real crystal may be a metal, without these band edges.", "The remaining notes are on the crystal's structure and ground state.", "In its magnetic order, a distortion strains the crystal by up to 1.0% and shifts atoms by up to 0.07 Å, which is averaged out in the structure that is given.", "Without a U, the gap in r²SCAN of a compound with moments on an open d shell can be several times too narrow."]}, "run_times": {"this_property": ["r²SCAN single point with band energies, 9 runs (40 atoms, 256 k-points, spin-polarised): from 94 s (bands at 2 k-points) to 5.5 min (bands at 160 k-points) on 16 vCPUs, summing to 31 min.", "BoltzTraP2, band interpolation and Boltzmann transport (40 atoms, 6 bands, 593 irreducible k-points): 13 s on 4 vCPUs (AMD EPYC).", "Together these used 8.3 vCPU-hours."]}}